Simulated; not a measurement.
{"material": "GaN with B on 4.17% of the cation sites, as a (0001) film at +3% biaxial strain", "wanted": "its permittivity, stiffness and piezoelectric constants", "series": ["GaN with 2 B on cation sites, in a cell of 48 formula units, as a film: the strain changes", "GaN with n B on cation sites, in a cell of 48 formula units, as a film at +3% strain: the number n changes"], "method": "Plane-wave PAW DFT in our DFT code, at 0 K, in a neutral periodic cell of 48 formula units, Ga46B2N48, with a smooth cutoff centred at 570 eV (510 in HSE06). Structures were searched with the learned potential PET-MAD, and relaxed on the forces of r²SCAN+rVV10. The cations are in one fixed quasi-random arrangement. The film is a bulk cell with no surfaces, whose plane is held at this strain from the same composition's stress-free wurtzite phase (positive is tensile). Its height is free. Values in r²SCAN, PBEsol and LDA are each relaxed again in that functional, on its own lattice. Gaps are between the last filled and the first empty level on four k-points that include Γ, after a search for lower electronic states, and HSE06's are on the r²SCAN+rVV10 structures. Optical permittivities and Born charges are by perturbation theory, on k-points that our DFT code refines. The ions' harmonic response, the stiffness and the Berry phases are by finite differences on a shifted 2×2×2 k-mesh.", "definitions": "Permittivities are relative and at fixed strain, stiffnesses are at fixed field, and piezoelectric constants are the proper ones. All are those of one domain, with no part from moving walls, hopping defects or a change of phase. Axis 3 is c, from a cation to the anion that it bonds along c, and the tensors are averaged about it. d33f = e33/C33 and e31f = e31 − e33·C13/C33 are a clamped film's, kt² = e33²/(e33² + ε₀·ε33·C33), and the sound speed is the longitudinal one at open circuit. Stiffnesses are the slopes of the stress in the strained state, and C13 is that of σ3. The effective polar frequency is that at which one vibration with all the Born charges' strength would give the ions' part of the permittivity. The shifts are means along axis 3, for a field or a strain along it, and linearity is tested only there. Coordinations are Hoppe's effective ones.", "known_errors": ["Mean errors of r²SCAN+rVV10 against measurements at room temperature, with marks that were set beforehand: undoped wurtzites' stiffness, 5% on 15 values (mark 10%); undoped wurtzites' piezoelectric constants, 17% on 6 values (mark 20%); undoped wurtzites' static permittivity, 8% on 5 values (mark 15%); d33 in wurtzite alloys other than AlScN, 57% on 4 values (mark 30%), which misses; their gain in d33, 37% on 6 changes with doping (mark 50%); wurtzites' optical permittivity, 12% on 11 values (mark 10%) and 37% on 5 changes with doping (mark 50%), which misses.", "For GaN alone, the sizes were off by these amounts: static permittivity +0 to +1% (2 values); stiffness −2 to +5% (5 values); optical permittivity +1% (1 value).", "Most alloys' measured values are films' or resonators', and laboratories differ by up to about half, so that error may not all be the method's. Strained films, GaN's piezoelectric constants and hosts other than AlN, GaN and ZnO weren't checked against measurements.", "Against denser k-meshes, in three alloys, the semilocal permittivities, stiffnesses and e33 moved by 0.2% at most, and the shears' e by under 2%.", "In 8 polar cells VASP, along our DFT code's patterns of shifts, differed on average by 12.6% in the ions' part of ε33, 1.2% in e33 and 0.3% in C33.", "In 12 nitride alloys, the standard deviation between two or three quasi-random arrangements was 0 to 8% in e33, 1 to 12% in d33f and 0 to 5% in ε33."], "phases": {"wurtzite": {"static_permittivity_33": {"r²SCAN+rVV10": 10.96, "r²SCAN": 11.02, "PBEsol": 11.65, "LDA": 11.13}, "static_permittivity_11": {"r²SCAN+rVV10": 10.84, "r²SCAN": 10.96, "PBEsol": 11.4, "LDA": 10.9}, "optical_permittivity_33": {"r²SCAN+rVV10": 5.59, "r²SCAN": 5.59, "PBEsol": 6.12, "LDA": 5.88}, "optical_permittivity_11": {"r²SCAN+rVV10": 5.67, "r²SCAN": 5.67, "PBEsol": 6.17, "LDA": 5.95}, "e33_C_per_m2": {"r²SCAN+rVV10": 1.13, "r²SCAN": 1.06, "PBEsol": 1.09, "LDA": 1.15}, "e31_C_per_m2": {"r²SCAN+rVV10": -0.14, "r²SCAN": -0.1, "PBEsol": -0.13, "LDA": -0.17}, "e15_C_per_m2": {"r²SCAN+rVV10": -0.09, "r²SCAN": -0.05, "PBEsol": -0.1, "LDA": -0.13}, "d33f_pm_per_V": {"r²SCAN+rVV10": 3.18, "r²SCAN": 3.03, "PBEsol": 3.26, "LDA": 3.2}, "e31f_C_per_m2": {"r²SCAN+rVV10": -0.42, "r²SCAN": -0.36, "PBEsol": -0.4, "LDA": -0.45}, "thickness_coupling_kt2_percent": {"r²SCAN+rVV10": 3.6, "r²SCAN": 3.2, "PBEsol": 3.3, "LDA": 3.6}, "C33_GPa": {"r²SCAN+rVV10": 354, "r²SCAN": 351, "PBEsol": 335, "LDA": 358}, "C11_GPa": {"r²SCAN+rVV10": 316, "r²SCAN": 312, "PBEsol": 298, "LDA": 319}, "C12_GPa": {"r²SCAN+rVV10": 92, "r²SCAN": 88, "PBEsol": 85, "LDA": 93}, "C13_GPa": {"r²SCAN+rVV10": 88, "r²SCAN": 85, "PBEsol": 83, "LDA": 89}, "C44_GPa": {"r²SCAN+rVV10": 103, "r²SCAN": 103, "PBEsol": 97, "LDA": 102}, "sound_speed_along_c_km_per_s": {"r²SCAN+rVV10": 7.92, "r²SCAN": 7.9, "PBEsol": 7.72, "LDA": 7.89}, "gap_eV": {"r²SCAN+rVV10": 2.1, "r²SCAN": 2.1, "PBEsol": 1.65, "LDA": 1.89, "HSE06": 2.98}, "lattice_constants_A": {"r²SCAN+rVV10": [3.245, 5.06], "r²SCAN": [3.252, 5.072], "PBEsol": [3.251, 5.071], "LDA": [3.22, 5.026]}, "what_explains_them_in_r²SCAN+rVV10": {"c_over_a": 1.559, "mean_u": 0.3832, "least_and_most_buckling_of_a_column_A": [0.56, 0.75], "volume_per_cation_site_A3": 23.08, "density_g_per_cm3": 5.848, "by_element": {"Ga": {"coordination": 4.0, "bond_A": 1.971, "bader_charge_e": 1.65, "born_charge_11_33_e": [2.67, 2.79], "shift_against_N_pm_per_MV_per_cm": 0.25, "shift_against_N_pm_per_percent_of_strain": 1.01}, "B": {"coordination": 4.0, "bond_A": 1.681, "bader_charge_e": 2.17, "born_charge_11_33_e": [2.47, 2.35], "shift_against_N_pm_per_MV_per_cm": 0.18, "shift_against_N_pm_per_percent_of_strain": 0.08}, "N": {"coordination": 3.8, "bond_A": 1.945, "bader_charge_e": -1.67, "born_charge_11_33_e": [-2.66, -2.77]}}, "mean_stress_in_the_plane_GPa": 12.3, "effective_polar_frequency_11_33_per_cm": [510, 519], "ions'_part_of_the_permittivity_33": {"linear": 5.36, "between fields of ±1 MV/cm": 5.36}, "with_the_ions_clamped": {"e33_C_per_m2": -0.75, "C33_GPa": 433}, "ions'_part_of_e33_C_per_m2": {"linear": 1.88, "between strains of ±0.5%": 1.88}}}}, "changes": {"from": "GaN with B on 4.17% of the cation sites, as a (0001) film at 0% biaxial strain", "the wurtzite phase's static permittivity along c": {"r²SCAN+rVV10": 0.32, "r²SCAN": 0.29, "PBEsol": 0.4, "LDA": 0.37, "methods_agree_on_the_sign": "yes"}, "the wurtzite phase's e33, in C/m²": {"r²SCAN+rVV10": 0.39, "r²SCAN": 0.39, "PBEsol": 0.38, "LDA": 0.37, "methods_agree_on_the_sign": "yes"}, "the wurtzite phase's d33 with its plane clamped, in pm/V": {"r²SCAN+rVV10": 1.4, "r²SCAN": 1.38, "PBEsol": 1.45, "LDA": 1.35, "methods_agree_on_the_sign": "yes"}, "the wurtzite phase's thickness coupling kt², in %": {"r²SCAN+rVV10": 2.2, "r²SCAN": 2.0, "PBEsol": 2.0, "LDA": 2.1, "methods_agree_on_the_sign": "yes"}, "the wurtzite phase's C33, in GPa": {"r²SCAN+rVV10": -60, "r²SCAN": -58, "PBEsol": -57, "LDA": -62, "methods_agree_on_the_sign": "yes"}}, "r²SCAN+rVV10_structure_of_the_wurtzite_phase": {"cell_A": [[9.736, 0.0, 0.0], [0.0, 11.242, 0.0], [0.0, 0.0, 10.121]], "fractional_positions": {"Ga": "0.0005 0.9981 0.0003; 0.1683 0.2477 0.0002; 0.9979 0.1661 0.2494; 0.1675 0.4144 0.2505; 0.0044 0.0009 0.4997; 0.1687 0.2425 0.5000; 0.9992 0.1664 0.7509; 0.1669 0.4155 0.7501; 0.0005 0.5004 0.0000; 0.1672 0.7521 0.0001; 0.9959 0.6663 0.2504; 0.1719 0.9188 0.2556; 0.0024 0.5004 0.5004; 0.1722 0.7547 0.4998; 0.9993 0.6680 0.7499; 0.1692 0.9182 0.7430; 0.3345 0.9987 0.9977; 0.4991 0.2498 0.0002; 0.3355 0.1602 0.2552; 0.5011 0.4220 0.2505; 0.4981 0.2441 0.5000; 0.3339 0.1636 0.7436; 0.5015 0.4172 0.7499; 0.3334 0.5000 0.9996; 0.5047 0.7493 0.0051; 0.3386 0.6653 0.2496; 0.5001 0.9148 0.2555; 0.3332 0.4987 0.5009; 0.4971 0.7535 0.4931; 0.3350 0.6673 0.7504; 0.4980 0.9162 0.7425; 0.6652 0.9990 0.9994; 0.8325 0.2516 0.0004; 0.6665 0.1678 0.2497; 0.8311 0.4243 0.2505; 0.6613 0.0015 0.5004; 0.8332 0.2516 0.5001; 0.6668 0.1668 0.7506; 0.8317 0.4188 0.7498; 0.6660 0.5059 0.0060; 0.8281 0.7473 0.0057; 0.8279 0.9117 0.2504; 0.6645 0.5029 0.4933; 0.8310 0.7491 0.4933; 0.6661 0.6672 0.7475; 0.8328 0.9149 0.7495", "B": "0.3337 0.9999 0.5043; 0.6655 0.6681 0.2554", "N": "0.9990 0.9958 0.1942; 0.1690 0.2461 0.1938; 0.9987 0.1666 0.4413; 0.1685 0.4120 0.4429; 0.9991 0.9998 0.6917; 0.1664 0.2487 0.6918; 0.9992 0.1662 0.9437; 0.1668 0.4154 0.9426; 0.0016 0.5000 0.1923; 0.1674 0.7518 0.1938; 0.0034 0.6695 0.4420; 0.1901 0.9286 0.4501; 0.0005 0.5005 0.6929; 0.1675 0.7499 0.6920; 0.9987 0.6683 0.9441; 0.1681 0.9179 0.9366; 0.3366 0.9966 0.1878; 0.4992 0.2521 0.1938; 0.3339 0.1420 0.4499; 0.4981 0.4130 0.4420; 0.3340 0.9996 0.6656; 0.5004 0.2501 0.6919; 0.3343 0.1646 0.9373; 0.5022 0.4176 0.9438; 0.3325 0.4997 0.1915; 0.5226 0.7407 0.2012; 0.3332 0.6652 0.4410; 0.4776 0.9282 0.4492; 0.3335 0.5000 0.6933; 0.5009 0.7492 0.6858; 0.3354 0.6680 0.9442; 0.4993 0.9149 0.9374; 0.6646 0.0000 0.1930; 0.8315 0.2547 0.1927; 0.6674 0.1671 0.4418; 0.8337 0.4191 0.4421; 0.6668 0.0000 0.6921; 0.8331 0.2513 0.6928; 0.6665 0.1664 0.9429; 0.8309 0.4192 0.9436; 0.6655 0.5247 0.2010; 0.8098 0.7380 0.2005; 0.6639 0.6695 0.4163; 0.8325 0.9174 0.4422; 0.6660 0.5019 0.6866; 0.8320 0.7490 0.6869; 0.6659 0.6673 0.9377; 0.8327 0.9142 0.9437"}}, "run_times": ["one phase's search with PET-MAD, and its r²SCAN+rVV10 relaxations in our DFT code (96 atoms): 129 s on 4 vCPUs (AMD EPYC).", "one phase's search with PET-MAD, and its r²SCAN+rVV10 relaxations in our DFT code (96 atoms): 105 s on 8 vCPUs (AMD EPYC).", "one phase's r²SCAN+rVV10 relaxations in our DFT code as a clamped film, with starts and steps from PET-MAD (96 atoms): 122 s on 8 vCPUs (AMD EPYC).", "r²SCAN+rVV10 relaxations and responses to fields and strains, for 1 phase, in our DFT code (96 atoms): 113 s on one H200.", "the phases relaxed again in r²SCAN, in our DFT code, with steps from PET-MAD (96 atoms): 123 s on 8 vCPUs (AMD EPYC).", "r²SCAN relaxations and responses to fields and strains, for 1 phase, in our DFT code (96 atoms): 89 s on one H200.", "the phases relaxed again in PBEsol, in our DFT code, with steps from PET-MAD (96 atoms): 83 s on 8 vCPUs (AMD EPYC).", "PBEsol relaxations and responses to fields and strains, for 1 phase, in our DFT code (96 atoms): 70 s on one H200.", "the phases relaxed again in LDA, in our DFT code, with steps from PET-MAD (96 atoms): 78 s on 8 vCPUs (AMD EPYC).", "LDA relaxations and responses to fields and strains, for 1 phase, in our DFT code (96 atoms): 59 s on one H200.", "HSE06 single points in our DFT code, with a search for lower electronic states (96 atoms): 14 s on one H200."]}